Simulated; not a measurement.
{"formula": "TiCu", "space_group": "P4mm", "property": "relaxed structure and formation energy", "method": {"name": "r²SCAN", "program": "dft", "known_error": "On alloys and other crystals with few anions or none in our tests, it missed measured formation enthalpies by 0.05 eV per atom and volumes by 1.5% on average. Its competing phases and elements may have used any of our builds. Put on one zero, their energies agreed within 0.13 meV per atom in nine of ten, but about one magnetic run in fifty ended in another state."}, "notes": ["A learned potential took the relaxation's first steps, and DFT finished it. No distortion of lower symmetry was looked for, except any that an order of spins or orbitals brings, so the crystal may be unstable against one.", "The hull is built from a list of measured and predicted phases of these elements, in the same method. Most of those were relaxed by a learned potential and then loosely by DFT, which in a few left the potential's cell as it was.", "In our tests the cohesive energies of 22 transition metals missed by 0.4 eV per atom on average, and a compound carries its elements' errors in proportion.", "The states at the Fermi level are averaged over about 0.1 eV.", "A label such as Ti1 counts that element's sites, in the structure's order.", "The formation energy is relative to ω-Ti (lower in r²SCAN than its usual form) and fcc Cu.", "r²SCAN can give a metal moments that are too large, or that the real one lacks, and can choose the wrong order."], "caution": "Some of these results are doubtful; see the notes after them.", "structure": {"cell": {"a": 3.061, "c": 9.108}, "sites": [["Ti", "1a", 0, 0, 0], ["Ti", "1a", 0, 0, 0.3452], ["Ti", "1b", 0.5, 0.5, 0.539], ["Cu", "1a", 0, 0, 0.7014], ["Cu", "1b", 0.5, 0.5, 0.17], ["Cu", "1b", 0.5, 0.5, 0.8409]], "relaxed_in": "r²SCAN", "before_relaxation": {"source": "a calculated one from the Alexandria database", "space_group": "P4mm", "cell": {"a": 3.086, "c": 9.161}, "sites": [["Ti", "1a", 0, 0, 0], ["Ti", "1a", 0, 0, 0.3451], ["Ti", "1b", 0.5, 0.5, 0.5362], ["Cu", "1a", 0, 0, 0.6989], ["Cu", "1b", 0.5, 0.5, 0.1704], ["Cu", "1b", 0.5, 0.5, 0.8414]]}}, "values": {"formation_energy_eV_per_atom": -0.103, "energy_above_hull_meV_per_atom": 40, "cohesive_energy_eV_per_atom": 4.39, "band_gap_eV": 0.0, "states_at_fermi_level_per_eV_per_atom": 0.62, "unenhanced_sommerfeld_coefficient_mJ_per_K2_per_mol_of_atoms": 1.45, "density_g_per_cm3": 6.51, "volume_Å3_per_atom": 14.22, "magnetic_order": "antiferromagnetic", "kind_of_order_is_decided_in_this_method": false, "net_moment_μB_per_formula_unit": 0.0, "dimensions_of_bonding": 3, "is_polar": true, "nearest_neighbours_Å": {"Cu–Cu": 2.51, "Ti–Cu": 2.6}, "neighbours": {"Ti1": "9 Cu (4 at 2.60, 4 at 2.66 and 1 at 2.72 Å) and 5 Ti (4 at 3.06 and 1 at 3.14 Å)", "Ti2": "4 Cu at 2.69 Å and 9 Ti (4 at 2.79, 4 at 3.06 and 1 at 3.14 Å)", "Ti3": "5 Cu (4 at 2.62 and 1 at 2.75 Å) and 8 Ti (4 at 2.79 and 4 at 3.06 Å)", "Cu1": "4 Cu at 2.51 Å and 5 Ti (4 at 2.62 and 1 at 2.72 Å)", "Cu2": "8 Ti (4 at 2.66 and 4 at 2.69 Å) and 5 Cu (1 at 3.00 and 4 at 3.06 Å)", "Cu3": "9 Cu (4 at 2.51, 1 at 3.00 and 4 at 3.06 Å) and 5 Ti (4 at 2.60 and 1 at 2.75 Å)"}, "lowest_mixture_of_other_formulas": [{"formula": "Ti3Cu4", "space_group": "I4/mmm", "share_of_atoms": 0.7, "formation_energy_eV_per_atom": -0.14, "structure_is_from": "the Materials Project"}, {"formula": "Ti2Cu", "space_group": "I4/mmm", "share_of_atoms": 0.3, "formation_energy_eV_per_atom": -0.117, "structure_is_from": "the Materials Project"}], "energy_above_that_mixture_meV_per_atom": 30}, "measured": ["Measured on Cu0.5Ti0.5 (alloy, amorphous): Sommerfeld coefficient 4.24 mJ/(K²·mol of atoms) (melt-spun ribbon, pulse calorimetry).", "Measured on Ti50Cu50 (amorphous): density 6.25 g/cm³.", "Measured on TiCu (P4/nmm): formation enthalpy -19.2 kJ/mol (powder, high-temperature calorimetry).", "Measured on TiCu (P4/nmm): formation enthalpy -22.2 kJ/mol (powder, calorimetry).", "Measured on TiCu (P4/nmm): formation enthalpy -22.25 kJ/mol (calorimetry).", "Measured on TiCu (P4/mmm): volume 14.08 Å³/atom (diffraction)."], "notes_on_the_results": {"notes": ["The crystal lies 40 meV per atom above another structure of this formula, a measured one (COD 1524654) in space group P4/nmm. That structure has a formation energy of −0.143 eV per atom and 14.1 Å³ per atom, and is listed with 4 atoms in its primitive cell. On its own mesh of k-points, that structure's gap is zero in r²SCAN.", "The magnetic order is undecided, since the lowest states are too close to rank with confidence."]}, "run_times": {"relaxation_and_ground_state": ["The learned potential PET-MAD, first guess at the structure, which DFT may not use (6 atoms): 12 s on 4 vCPUs (AMD EPYC).", "r²SCAN single point, 10 runs: from 10 s (6 atoms, 384 k-points, light settings) to 83 s (12 atoms, 200 k-points, spin-polarised, light settings) on 4 vCPUs (Intel Xeon), summing to 5.9 min.", "r²SCAN single point, 3 runs (spin-polarised): from 18 s (12 atoms, 512 k-points) to 59 s (24 atoms, 96 k-points, light settings) on 16 vCPUs, summing to 1.9 min.", "r²SCAN relaxation (6 atoms, 432 k-points, spin-polarised, 6 steps): 20 s on 16 vCPUs (Intel Xeon).", "r²SCAN single point, 2 runs (12 atoms, spin-polarised, light settings): 2.0 min (192 k-points) and 2.5 min (200 k-points) on 4 vCPUs (Intel Xeon).", "r²SCAN single point with band energies (12 atoms, 512 k-points, bands at 162 k-points, spin-polarised): 29 s on 16 vCPUs (AMD EPYC).", "Together these used 86 vCPU-minutes."]}}